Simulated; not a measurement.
{"formula": "NaPbSI", "space_group": "R3m", "property": "refractive index and optical absorption", "method": {"name": "r²SCAN+rVV10 by independent particles, moved to HSE06's gap, without excitons, local fields, phonons or spin–orbit coupling", "program": "dft", "known_error": "In our tests on 54 crystals with direct gaps over 1.2 eV, it missed the refractive index measured below the gap by 3% on average, while Abbe numbers were about a quarter too high, and absorption near the edge was often only half the measured."}, "notes": ["The onsets share the error of HSE06's gap. In our tests on ten halides of Tl or Pb, HSE06 without spin–orbit coupling missed the measured gap by 0.3 eV on average, either way.", "In our tests on five halides of Tl or Pb, HSE06's gap with the coupling was 0.4 to 1.0 eV narrower than the measured one.", "Coordinates of k are in the reciprocal axes of the conventional cell.", "The remaining notes are on the crystal's structure and ground state.", "Without spin–orbit coupling, the gap in r²SCAN+rVV10 of a halide of Tl or Pb is typically about 10% too narrow.", "With spin–orbit coupling a gap in r²SCAN+rVV10 is usually too narrow, so it needn't be nearer the real one than the gap without."], "caution": "Some of these results are doubtful; see the notes after them.", "structure": {"cell": {"a": 4.256, "c": 22.361}, "sites": [["Na", "3a", 0, 0, 0], ["Pb", "3a", 0, 0, 0.4699], ["S", "3a", 0, 0, 0.7385], ["I", "3a", 0, 0, 0.2438]], "relaxed_in": "r²SCAN+rVV10", "starting_structure": "a calculated one from the Alexandria database"}, "values": {"refractive_index_at_long_wavelengths": 2.46, "electronic_permittivity": 6.04, "refractive_index_at_589_nm": 2.65, "refractive_index_at_589_nm_by_polarisation": {"across c": 2.67, "along c": 2.61}, "birefringence_at_long_wavelengths": 0.04, "birefringence_at_589_nm": 0.06, "abbe_number": 9.6, "onset_of_direct_absorption_at_1_per_μm_eV": 3.07, "onset_above_band_gap_eV": 0.15, "onset_of_direct_absorption_at_10_per_μm_eV": 3.35, "direct_absorption_at_589_nm_per_μm": 0, "efficiency_of_an_ideal_solar_cell_0.5_μm_thick_by_direct_absorption_percent": 3.5}, "ground_state": {"method": "r²SCAN+rVV10", "program": "dft", "energy_above_hull_meV_per_atom": 48, "magnetic_order": "none"}, "notes_on_the_results": {"notes": ["Every transition is moved up by 0.32 eV, which makes the least direct gap 3.06 eV, as in HSE06. The band gap in HSE06 is 2.92 eV, and without phonons nothing is absorbed between the two.", "The transition across r²SCAN+rVV10's least direct gap, at the zone-boundary point k = (0, 0, 1.5), is allowed: its Kane energy 2|p|²/m is 1.13 eV, as a mean over polarisations (0.00 across c and 3.4 along c).", "The polarisations' onsets lie close together: their spread, from where one reaches 1 per μm to where all do, is 0.05 eV.", "Up to 10 eV, the mean ε₂, smoothed by 0.1 eV, has peaks of 14 at 4.9 eV and 4.3 at 7.8 eV.", "Sunlight (AM1.5G) offers 2.3 mA/cm² above the band gap of 2.92 eV, of which a film 500 nm thick on a mirror, with no reflection at its front, absorbs 1.5 by direct transitions. With only the radiative loss of a perfect absorber with that gap, a film's efficiency would be 3.5%.", "Spin–orbit coupling, which is left out, narrows the least direct gap by 0.65 eV, and may move the onsets by as much. The Abbe number would be lower, with the edge so near to blue light. A solar cell's efficiency could be far from this one."]}, "run_times": {"this_property": ["HSE06 single point with band energies (4 atoms, 81 k-points, bands at 7 k-points): 10 s on 16 vCPUs (Intel Xeon).", "r²SCAN+rVV10 single point with independent-particle optics (4 atoms, 196 k-points, 45 bands, k·p interpolation between the k-points): 26 s on 4 vCPUs (Intel Xeon).", "r²SCAN+rVV10 single point with independent-particle optics (4 atoms, 196 k-points, 1 k-point for the optics, 10 empty bands): 21 s on 4 vCPUs (Intel Xeon).", "Together these used 5.8 vCPU-minutes."]}}